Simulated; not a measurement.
{"formula": "NiRu2Ga3", "space_group": "Cmmm", "property": "surface energy and work function", "of": {"face": "(0 0 1)", "termination": "half a plane of Ga, with NiRu2 at 1.53 Å beneath it as cut"}, "method": {"name": "r²SCAN on a slab", "program": "dft", "known_error": "In our r²SCAN tests, work functions were 0.2 eV too low on average and up to 0.7 (37 faces of 16 crystals), and five elements' mean surface energies within 21% of measurement; compounds' are untested."}, "notes": ["The slab has no spin, so any moment that Ni would take up at the face is left out.", "The surface stress is rough: in our test on one face of a metal, it went from 0.8 to 1.9 N/m with the mesh and the thickness.", "The cut leaves half of one plane on each side, and a face that ends in a whole plane can have very different values.", "The cut breaks 31.3 Ru–Ga (2.51 to 2.64 Å), 23.4 Ga–Ga (2.91 to 2.93 Å), 15.6 Ni–Ga (2.56 to 2.59 Å) and 7.8 Ru–Ru (3.06 Å) bonds per nm², for the two new faces together.", "The slab is bare and stoichiometric. A learned potential (PET-OMat) chose its cut and starting positions, from which r²SCAN relaxed it. A reconstruction may have been missed, and no other thickness was tried."], "structure": {"cell": {"a": 4.108, "b": 12.458, "c": 3.056}, "sites": [["Ni", "2a", 0, 0, 0], ["Ru", "4i", 0, 0.3406, 0], ["Ga", "2c", 0.5, 0, 0.5], ["Ga", "4j", 0, 0.1675, 0.5]], "relaxed_in": "r²SCAN", "starting_structure": "a guess, made by putting other elements into another crystal's structure, and relaxing or resizing it with learned potentials", "slab": {"atoms": 60, "thickness_A": 15.3, "surface_cell": {"a": 4.11, "b": 12.46, "gamma": 90.0}}}, "values": {"surface_energy_J_per_m2": 2.29, "work_function_eV": 4.57, "tensile_surface_stress_averaged_over_directions_N_per_m": 1.3, "outer_atoms_move_out_from_slab_middle_A": {"Ga": -0.23}}, "ground_state": {"method": "r²SCAN", "program": "dft", "energy_above_hull_meV_per_atom": 0, "magnetic_order": "none"}, "run_times": {"this_property": ["The learned potential PET-OMat, first guess at the structure, which DFT may not use (6 atoms): 9 s on 4 vCPUs (AMD EPYC).", "The learned potential PET-OMat, screening and relaxations of candidate slabs, 3 runs (at most 112 atoms): from 39 s (1 face) to 2.6 min (13 faces) on 16 vCPUs (Intel Xeon), summing to 4.4 min.", "r²SCAN relaxation in a fixed cell, 4 runs (cell with vacuum): from 24 s (18 atoms, 108 k-points, 4 steps) to 2.8 min (48 atoms, 36 k-points, 5 steps) on 16 vCPUs (Intel Xeon), summing to 6.6 min.", "r²SCAN single point, 8 runs: from 17 s (6 atoms, 2,772 k-points) to 3.6 min (60 atoms, 70 k-points, cell with vacuum) on 16 vCPUs (Intel Xeon), summing to 9.8 min.", "Together these used 5.5 vCPU-hours.", "These runs were for 4 cuts of its faces together."]}}